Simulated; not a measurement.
{"formula": "TlBa2PuO6", "space_group": "C2/m", "property": "relaxed structure and formation energy", "method": {"name": "r²SCAN+U (U = 1 eV on Pu)", "program": "dft", "known_error": "On 18 oxides and halides of Np and Pu in our tests, each left out of the fit of its elements' energies, it missed measured formation enthalpies by 0.04 eV per atom on average, but, partly against estimated enthalpies, it put some halides 0.05 to 0.27 too low."}, "notes": ["A learned potential took the relaxation's first steps, and DFT finished it. No distortion of lower symmetry was looked for, except any that an order of spins or orbitals brings, so the crystal may be unstable against one.", "The values with spin–orbit coupling rest on a further run, with no atom moved and the spins started along c. All the others leave it out.", "The hull is built from a list of measured and predicted phases of these elements, in the same method. Most of those were relaxed by a learned potential and then loosely by DFT, which in a few left the potential's cell as it was.", "The energies of the metals with a U, and of O₂, F₂ and Cl₂, each have a shift that is fitted to measured formation enthalpies.", "The density takes Pu's mass number as 244.", "A label such as O1 counts that element's sites, in the structure's order.", "The formation energy is relative to hcp Tl, bcc Ba, Pu's fitted energy and O₂'s fitted energy.", "Our list of phases has no other structure of this formula, so none was compared.", "The moments on plutonium are the spins alone, without the orbital moment, which opposes the spin and is usually as large or larger. The real moments on plutonium, and their order, may be quite different, or they may vanish.", "Plutonium has no stable isotope, so this crystal is radioactive.", "Its gap is called direct or indirect in the zone of the magnetic cell, which is twice as large as the crystal's primitive cell and folds its bands.", "The formation energy isn't corrected for spin–orbit coupling.", "In our tests on NpO₂ and PuO₂, the gap in r²SCAN+U was 0.9 to 1.4 eV too narrow (against the measured gaps in McCleskey et al., J. Appl. Phys. 113, 013515, 2013).", "With spin–orbit coupling a gap in r²SCAN+U is usually too narrow, so it needn't be nearer the real one than the gap without.", "r²SCAN+U can choose the wrong magnetic order, or give one to a crystal that really has none."], "caution": "Some of these results are doubtful; see the notes after them.", "values": {"formation_energy_eV_per_atom": -2.537, "energy_above_hull_meV_per_atom": 60, "band_gap_eV": 1.38, "gap_is_direct": false, "least_direct_gap_eV": 1.54, "density_g_per_cm3": 7.53, "volume_Å3_per_atom": 18.05, "magnetic_order": "antiferromagnetic", "kind_of_order_is_decided_in_this_method": true, "net_moment_μB_per_formula_unit": 0.0, "band_gap_with_spin_orbit_eV": 1.19, "dimensions_of_bonding": 3, "is_polar": false, "nearest_neighbours_Å": {"Pu–O": 2.0, "Tl–O": 2.64, "Ba–O": 2.67}, "neighbours": {"Tl": "6 O (4 at 2.64 and 2 at 2.75 Å) [TlO₆ octahedron, angles 80 to 100°]", "Ba": "7 O (5 at 2.67 to 2.76 and 2 at 3.22 Å) [2 more O at 3.55 Å]", "Pu": "6 O (2 at 2.00 and 4 at 2.01 Å) [PuO₆ octahedron]", "O1": "1 Pu at 2.00 Å, 3 Ba (1 at 2.67 and 2 at 3.22 Å) and 1 Tl at 2.75 Å", "O2": "1 Pu at 2.01 Å, 1 Tl at 2.64 Å and 2 Ba at 2.70 and 2.76 Å"}, "shortest_distances_of_other_pairs_Å": {"Ba–Pu": 3.77, "Tl–Ba": 3.85}, "lowest_mixture_of_other_formulas": [{"formula": "Ba2PuO5", "space_group": "C2/c", "share_of_atoms": 0.7, "formation_energy_eV_per_atom": -3.037, "structure_is_from": "Alexandria"}, {"formula": "Tl2BaO4", "space_group": "Pnma", "share_of_atoms": 0.175, "formation_energy_eV_per_atom": -1.528, "structure_is_from": "the Materials Project"}, {"formula": "Tl4O3", "space_group": "P2_1/m", "share_of_atoms": 0.087, "formation_energy_eV_per_atom": -0.791, "structure_is_from": "the Materials Project"}, {"formula": "PuO2", "space_group": "Fm-3m", "share_of_atoms": 0.037, "formation_energy_eV_per_atom": -3.613, "structure_is_from": "the Materials Project"}], "energy_above_that_mixture_meV_per_atom": 60}, "structure": {"cell": {"a": 10.807, "b": 6.185, "c": 6.457, "beta": 123.22}, "sites": [["Tl", "2a", 0, 0, 0], ["Ba", "4i", 0.2468, 0, 0.7322], ["Pu", "2d", 0, 0.5, 0.5], ["O", "4i", 0.2982, 0, 0.1867], ["O", "8j", 0.0685, 0.2736, 0.3608]], "relaxed_in": "r²SCAN+U (U = 1 eV on Pu)", "before_relaxation": {"source": "a calculated one from the Alexandria database", "space_group": "C2/m", "cell": {"a": 10.978, "b": 6.292, "c": 6.499, "beta": 122.9}, "sites": [["Tl", "2a", 0, 0, 0], ["Ba", "4i", 0.2465, 0, 0.7277], ["Pu", "2d", 0, 0.5, 0.5], ["O", "4i", 0.3025, 0, 0.1858], ["O", "8j", 0.0705, 0.2756, 0.3637]]}}, "notes_on_the_results": {"notes": ["Through its 6 O, Tl shares edges with 6 Ba, and corners with 2 Ba and 6 Pu. Through its 7 O, Ba shares edges with 3 Tl, 4 Ba and 3 Pu, and corners with 1 Tl, 2 Ba and 1 Pu. Through its 6 O, Pu shares edges with 6 Ba, and corners with 6 Tl and 2 Ba.", "Occupations of the f shells' natural orbitals, out of 1 for each spin, with U = 1 eV on Pu: Pu, majority 0.99, 0.54, 0.53 × 2, 0.22 × 2, 0.20 and minority 0.36 × 2, 0.35, 0.19 × 2, 0.18, 0.00. These 5f orbitals are found without spin–orbit coupling, which would mix them, so the real states are combinations of them.", "The electrons with a U may settle in several states, and this is the lowest that a search found in this cell."]}, "run_times": {"relaxation_and_ground_state": ["The learned potential PET-OMat, first guess at the structure, which DFT may not use (10 atoms): 11 s on 4 vCPUs (AMD EPYC).", "r²SCAN+U single point, 12 runs: from 19 s (10 atoms, 48 k-points, light settings) to 87 s (20 atoms, 30 k-points, spin-polarised, light settings) on 4 vCPUs (Intel Xeon), summing to 8.8 min.", "r²SCAN+U single point, 5 runs (spin-polarised): from 9 s (20 atoms, 24 k-points, light settings) to 38 s (20 atoms, 32 k-points, light settings) on 16 vCPUs, summing to 1.7 min.", "r²SCAN+U search for the lowest filling of the orbitals, 2 runs (spin-polarised, light settings): 30 s (20 atoms, 9 k-points) and 84 s (10 atoms, 16 k-points) on 4 vCPUs (Intel Xeon).", "r²SCAN+U relaxation (10 atoms, 48 k-points, spin-polarised, 7 steps): 35 s on 16 vCPUs (AMD EPYC).", "r²SCAN+U single point with band energies, 4 runs (20 atoms, spin-polarised): from 25 s (108 k-points, bands at 10 k-points) to 1.7 min (108 k-points, bands at 62 k-points) on 16 vCPUs, summing to 3.9 min.", "r²SCAN+U+SOC single point with band energies, 2 runs (20 atoms, 24 k-points): 3.5 min (bands at 12 k-points) and 27 min (with a search for the band edges over many further k-points) on 16 vCPUs (Intel Xeon).", "Together these used 10 vCPU-hours."]}}